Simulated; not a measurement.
{"formula": "MoF4", "space_group": "Fmmm", "property": "effective masses", "method": {"name": "r²SCAN+U+rVV10 without spin–orbit coupling or phonons, as the bare bands' conductivity masses, averaged over each edge's carriers at 300 K", "program": "The DFT code and BoltzTraP2 26.3.1"}, "notes": ["The layers lie in the ab plane.", "A carrier's mass is the harmonic mean over directions.", "The distance to the next band is the least at one k-point, among the states within 0.1 eV of the edge.", "The moments are held in their order, which a real crystal may have lost at 300 K. Another order, even of nearly the same energy, can halve or double a heavy mass.", "Values are capped at 50 mₑ. A heavier mass is only rough, and the interpolation's noise can make it far too light.", "These masses can depend strongly on the U, and with the same U two codes differed by a quarter in one of our tests. Real carriers in such a crystal may hop as small polarons, which are left out.", "The remaining notes are on the crystal's structure and ground state.", "r²SCAN+U+rVV10 can choose the wrong magnetic order, or give one to a crystal that really has none.", "With a U, an order of the d orbitals can distort a crystal far more than it really does."], "caution": "Some of these results are doubtful; see the notes after them.", "values": {"electron_mass_mₑ": 6.7, "electron_masses_by_direction_mₑ": {"along a": 4.7, "along b": 8.4, "along c": 8.8}, "electron_mass_within_layers_mₑ": 6.0, "electron_density_of_states_mass_mₑ": 5.6, "effective_density_of_conduction_states_at_300_K_per_cm3": 3.4e+20, "distance_to_the_next_conduction_band_of_its_spin_eV": 1.17, "hole_mass_mₑ": 11, "hole_masses_by_direction_mₑ": {"along c": 6.1, "along b": 11, "along a": "over 50"}, "hole_mass_within_layers_mₑ": 20, "hole_density_of_states_mass_mₑ": 11, "effective_density_of_valence_states_at_300_K_per_cm3": 8.8e+20, "distance_to_the_next_valence_band_of_its_spin_eV": 0.92}, "structure": {"cell": {"a": 5.615, "b": 5.776, "c": 7.725}, "sites": [["Mo", "4a", 0, 0, 0], ["F", "8e", 0.25, 0.25, 0], ["F", "8i", 0, 0, 0.2434]], "relaxed_in": "r²SCAN+U+rVV10 (U = 2.7 eV on Mo)", "starting_structure": "a calculated one from the Open Quantum Materials Database"}, "ground_state": {"method": "r²SCAN+U+rVV10", "program": "dft", "energy_above_hull_meV_per_atom": 42, "magnetic_order": "antiferromagnetic"}, "notes_on_the_results": {"notes": ["Holes: 6.12 mₑ along c, 10.8 along b and 140 along a, with a harmonic mean of 11.4. Within the layers the mass runs from 10.8 mₑ along b to 140 along a, with a harmonic mean of 20.0, or 17.7 with the heavier counted as 50. Their density-of-states mass, with all bands and valleys, is 10.7 mₑ. At the edge's own wavevector, the next band of its spin lies 1.15 eV lower. Among the states within 0.1 eV of the edge, that vertical distance falls to about 0.92 eV.", "The magnetic cell is twice as large as the crystal's primitive cell. That folds the bands, so the next band can be the same one, brought from another wavevector.", "The remaining notes are on the crystal's structure and ground state.", "The crystal's relaxation began in space group I4/mmm with 5 atoms in the primitive cell, and didn't keep that symmetry.", "Another structure of this formula, one built by analogy with a form of CrF₄, in space group C2/c, lies 28 meV per atom below the crystal.", "The gap in r²SCAN+U+rVV10 may be too narrow, but a U on Mo or W can also open a gap in a crystal that is really a metal."], "on_the_method": {"known_error": "We have no test on magnets or on bands as narrow as its electrons' and holes', whose masses depend strongly on the functional and the U, and whose real carriers often hop as small polarons."}}, "run_times": {"this_property": ["r²SCAN+U+rVV10 single point with band energies, 4 runs (10 atoms, 320 k-points, spin-polarised): from 8 s (bands at 145 k-points) to 16 s (bands at 320 k-points) on 16 vCPUs, summing to 44 s.", "BoltzTraP2, band interpolation and Boltzmann transport (10 atoms, 4 bands, 185 irreducible k-points): 5 s on 4 vCPUs (AMD EPYC).", "Together these used 12 vCPU-minutes."]}}